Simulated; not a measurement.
{"series": "The ions of M(acac)(C4H6), in the gas", "what_changes": "the central atom, M", "about": "These values are gathered from the members' own records, and the series may have further members that aren't given here. A pair of members is compared in the methods that have both. The methods disagree on it if two put it in opposite orders, each by more than any stated margin, and it's otherwise too close to tell if one is within that margin. Signs are counted likewise. A percentage is null where the mean size is within the margin. Agreement between methods doesn't show that they're right.", "quantities": [{"quantity": "the vertical ionisation energy, in eV", "methods_and_checks": ["Single points in PySCF, in a triple-zeta basis with diffuse functions (quadruple zeta for CCSD(T)), on ωB97X-D3(BJ) structures, with a shared spin–orbit shift and, unless the value is vertical, zero-point energy. A member may never have been made. The check that follows covers only the members that are marked as within it. On 24 measured vertical ionisation energies of transition metals' compounds (d⁰ and d¹⁰ halides and oxides, metallocenes and two carbonyls), ωB97M-V is off by a mean of 0.22 eV (2.3%), which passes the limit of 5% that was set beforehand, as do its trends."], "members": [{"member": "Co(acac)(C4H6)", "note": "In ωB97M-V, Co(acac)(C4H6) is a mixture of spins (⟨S²⟩ is 2.17, against 2.00 for a pure triplet), and no energy is corrected for that.", "ωB97M-V": 7.11, "PBE0-D3(BJ)": 7.09, "r²SCAN-D4": 7.19, "B2GP-PLYP-D3(BJ)": 6.92}, {"member": "Rh(acac)(C4H6)", "ωB97M-V": 7.45, "PBE0-D3(BJ)": 7.32, "r²SCAN-D4": 7.26, "B2GP-PLYP-D3(BJ)": 7.65}, {"member": "Ir(acac)(C4H6)", "ωB97M-V": 7.15, "PBE0-D3(BJ)": 7.11, "r²SCAN-D4": 7.1, "B2GP-PLYP-D3(BJ)": 7.36}], "agreement": {"margin": 0.05, "all methods": {"on_each_member's_sign": {"agree": 3, "disagree": 0}, "on_each_pair's_order": {"agree": 2, "disagree": 1}}, "PBE0-D3(BJ) against ωB97M-V": {"on_each_member's_sign": {"agree": 3, "disagree": 0}, "on_each_pair's_order": {"agree": 2, "disagree": 0, "too_close_to_tell": 1}, "mean_difference": -0.0633, "mean_absolute_difference_as_percent_of_the_mean_size": 0.9, "mean_absolute_difference_in_changes_between_members_as_percent_of_their_mean_size": 32.4}, "r²SCAN-D4 against ωB97M-V": {"on_each_member's_sign": {"agree": 3, "disagree": 0}, "on_each_pair's_order": {"agree": 2, "disagree": 0, "too_close_to_tell": 1}, "mean_difference": -0.0533, "mean_absolute_difference_as_percent_of_the_mean_size": 1.5, "mean_absolute_difference_in_changes_between_members_as_percent_of_their_mean_size": 79.4}, "B2GP-PLYP-D3(BJ) against ωB97M-V": {"on_each_member's_sign": {"agree": 3, "disagree": 0}, "on_each_pair's_order": {"agree": 2, "disagree": 0, "too_close_to_tell": 1}, "mean_difference": 0.0733, "mean_absolute_difference_as_percent_of_the_mean_size": 2.8, "mean_absolute_difference_in_changes_between_members_as_percent_of_their_mean_size": 117.6}}}, {"quantity": "the adiabatic ionisation energy, in eV", "methods_and_checks": ["Single points in PySCF, in a triple-zeta basis with diffuse functions (quadruple zeta for CCSD(T)), on ωB97X-D3(BJ) structures, with a shared spin–orbit shift and, unless the value is vertical, zero-point energy. A member may never have been made. Each ion has the lowest form that any start reached. Other isomers weren't searched for, and may lie lower. The check that follows covers only the members that are marked as within it. On 23 measured adiabatic ionisation energies of transition metals' compounds (small oxides, carbonyls, Cp compounds and three monofluorides), ωB97M-V is off by a mean of 0.22 eV (2.9%), which passes the limit of 5% that was set beforehand, as do its trends."], "members": [{"member": "Co(acac)(C4H6)", "note": "The methods disagree on the spin of Co(acac)(C4H6)⁺: the doublet is lower in r²SCAN-D4, by up to 0.31 eV. The relaxed Co(acac)(C4H6)⁺ is taken as the quartet in every method. In ωB97M-V, Co(acac)(C4H6) is a mixture of spins (⟨S²⟩ is 2.17, against 2.00 for a pure triplet), and no energy is corrected for that.", "ωB97M-V": 6.5, "PBE0-D3(BJ)": 6.54, "r²SCAN-D4": 6.8, "B2GP-PLYP-D3(BJ)": 6.27}, {"member": "Rh(acac)(C4H6)", "ωB97M-V": 7.17, "PBE0-D3(BJ)": 7.1, "r²SCAN-D4": 7.08, "B2GP-PLYP-D3(BJ)": 7.47}, {"member": "Ir(acac)(C4H6)", "ωB97M-V": 6.94, "PBE0-D3(BJ)": 6.93, "r²SCAN-D4": 6.89, "B2GP-PLYP-D3(BJ)": 7.19}], "agreement": {"margin": 0.05, "all methods": {"on_each_member's_sign": {"agree": 3, "disagree": 0}, "on_each_pair's_order": {"agree": 3, "disagree": 0}}, "PBE0-D3(BJ) against ωB97M-V": {"on_each_member's_sign": {"agree": 3, "disagree": 0}, "on_each_pair's_order": {"agree": 3, "disagree": 0}, "mean_difference": -0.0133, "mean_absolute_difference_as_percent_of_the_mean_size": 0.6, "mean_absolute_difference_in_changes_between_members_as_percent_of_their_mean_size": 16.4}, "r²SCAN-D4 against ωB97M-V": {"on_each_member's_sign": {"agree": 3, "disagree": 0}, "on_each_pair's_order": {"agree": 3, "disagree": 0}, "mean_difference": 0.0533, "mean_absolute_difference_as_percent_of_the_mean_size": 2.1, "mean_absolute_difference_in_changes_between_members_as_percent_of_their_mean_size": 58.2}, "B2GP-PLYP-D3(BJ) against ωB97M-V": {"on_each_member's_sign": {"agree": 3, "disagree": 0}, "on_each_pair's_order": {"agree": 3, "disagree": 0}, "mean_difference": 0.107, "mean_absolute_difference_as_percent_of_the_mean_size": 3.8, "mean_absolute_difference_in_changes_between_members_as_percent_of_their_mean_size": 79.1}}}, {"quantity": "the adiabatic electron affinity, in eV", "methods_and_checks": ["Single points in PySCF, in a triple-zeta basis with diffuse functions (quadruple zeta for CCSD(T)), on ωB97X-D3(BJ) structures, with a shared spin–orbit shift and, unless the value is vertical, zero-point energy. A member may never have been made. Each ion has the lowest form that any start reached. Other isomers weren't searched for, and may lie lower. The check that follows covers only the members that are marked as within it. On 36 measured adiabatic electron affinities of transition metals' compounds (mostly oxides and carbonyls, with only two halides), ωB97M-V is off by a mean of 0.20 eV (9.8%), which passes the limit of 12% that was set beforehand, as do its trends."], "members": [{"member": "Co(acac)(C4H6)", "note": "The methods disagree on the spin of Co(acac)(C4H6)⁻: the doublet is lower in r²SCAN-D4, by up to 0.33 eV. The relaxed Co(acac)(C4H6)⁻ is taken as the quartet in every method. In ωB97M-V, Co(acac)(C4H6) is a mixture of spins (⟨S²⟩ is 2.17, against 2.00 for a pure triplet), and no energy is corrected for that.", "ωB97M-V": 0.49, "PBE0-D3(BJ)": 0.44, "r²SCAN-D4": 0.22, "B2GP-PLYP-D3(BJ)": 0.63}, {"member": "Rh(acac)(C4H6)", "ωB97M-V": 0.29, "PBE0-D3(BJ)": 0.25, "r²SCAN-D4": 0.3, "B2GP-PLYP-D3(BJ)": 0.1}, {"member": "Ir(acac)(C4H6)", "ωB97M-V": 0.12, "PBE0-D3(BJ)": 0.24, "r²SCAN-D4": 0.33, "B2GP-PLYP-D3(BJ)": 0.07}], "agreement": {"margin": 0.05, "all methods": {"on_each_member's_sign": {"agree": 3, "disagree": 0}, "on_each_pair's_order": {"agree": 0, "disagree": 2, "too_close_to_tell": 1}}, "PBE0-D3(BJ) against ωB97M-V": {"on_each_member's_sign": {"agree": 3, "disagree": 0}, "on_each_pair's_order": {"agree": 2, "disagree": 0, "too_close_to_tell": 1}, "mean_difference": 0.01, "mean_absolute_difference_as_percent_of_the_mean_size": 23.3, "mean_absolute_difference_in_changes_between_members_as_percent_of_their_mean_size": 45.9}, "r²SCAN-D4 against ωB97M-V": {"on_each_member's_sign": {"agree": 3, "disagree": 0}, "on_each_pair's_order": {"agree": 0, "disagree": 2, "too_close_to_tell": 1}, "mean_difference": -0.0167, "mean_absolute_difference_as_percent_of_the_mean_size": 54.4, "mean_absolute_difference_in_changes_between_members_as_percent_of_their_mean_size": 129.7}, "B2GP-PLYP-D3(BJ) against ωB97M-V": {"on_each_member's_sign": {"agree": 3, "disagree": 0}, "on_each_pair's_order": {"agree": 2, "disagree": 0, "too_close_to_tell": 1}, "mean_difference": -0.0333, "mean_absolute_difference_as_percent_of_the_mean_size": 42.2, "mean_absolute_difference_in_changes_between_members_as_percent_of_their_mean_size": 89.2}}}, {"quantity": "the peak of the total cross section for ionisation by electrons, in Å²", "methods_and_checks": ["The binary-encounter-Bethe (BEB) model, on PySCF's Hartree–Fock orbitals with its threshold moved to DFT's ionisation energy, or on G₀W₀'s levels from ωB97X-D3(BJ). Both have core potentials beyond Ne. On 1 measured peak cross section of a transition metal's compound, BEB on Hartree–Fock's levels is off by 0.30 Å² (2.0%), but that is too few to judge."], "members": [{"member": "Co(acac)(C4H6)", "note": "In ωB97M-V, Co(acac)(C4H6) is a mixture of spins (⟨S²⟩ is 2.17, against 2.00 for a pure triplet), and no energy is corrected for that.", "BEB on Hartree–Fock's levels": 25.6, "BEB on G₀W₀'s levels": 30.5}, {"member": "Rh(acac)(C4H6)", "BEB on Hartree–Fock's levels": 29.1, "BEB on G₀W₀'s levels": 34.5}, {"member": "Ir(acac)(C4H6)", "BEB on Hartree–Fock's levels": 29.9, "BEB on G₀W₀'s levels": 35.3}], "agreement": {"BEB on G₀W₀'s levels against BEB on Hartree–Fock's levels": {"on_each_member's_sign": {"agree": 3, "disagree": 0}, "on_each_pair's_order": {"agree": 3, "disagree": 0}, "mean_difference": 5.23, "mean_absolute_difference_as_percent_of_the_mean_size": 18.6, "mean_absolute_difference_in_changes_between_members_as_percent_of_their_mean_size": 11.6}}}, {"quantity": "the mean static electronic polarisability, in Å³", "methods_and_checks": ["ωB97M-V without its VV10 term, in PySCF, with all electrons in x2c-TZVPPall and diffuse functions. The polarisability is the electronic part alone, from the dipole in small static fields. The check that follows covers only the members that are marked as within it. On 16 measured polarisabilities (of hydrides, halides, three metallocenes and OsO4), ωB97M-V is off by a mean of 0.31 Å³ (3.6%), which passes the limit of 6% that was set beforehand, as do its trends."], "members": [{"member": "Co(acac)(C4H6)", "note": "In ωB97M-V, Co(acac)(C4H6) is a mixture of spins (⟨S²⟩ is 2.17, against 2.00 for a pure triplet), and no energy is corrected for that.", "ωB97M-V": 22.1}, {"member": "Rh(acac)(C4H6)", "ωB97M-V": 22.7}, {"member": "Ir(acac)(C4H6)", "ωB97M-V": 23.0}]}]}